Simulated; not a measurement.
{"formula": "SrAu3Ga", "space_group": "P6_3/mmc", "property": "orbital make-up of the electronic states", "method": {"name": "r²SCAN, with Löwdin's projections of the states", "program": "our DFT code", "known_error": "In our tests on 61 crystals, our DFT code and VASP agreed within 0.05 eV on a centre and 1 point on a share nine times in ten, but another choice of orbitals often changes a share by 10 to 60% of itself, and typically moves a centre by 0.1 eV, or by 0.3 for an early metal's d and 0.7 for a metal's p."}, "notes": ["Our DFT code projects the states on free atoms' orbitals, made orthogonal by Löwdin's method, and our own script averages over energy, so counts and shares are approximate.", "A shell's centre is the mean energy of the middle 80% of its filled states, over all its element's atoms, and its marks are the means around their 10% and 90% points. Its count includes its share of the bonds, so a formally empty shell has one too.", "Energies are from the Fermi level, and states are counted down to −12 eV, or −17 for Ga 4s and Ga 4p. A shell may have gaps between its marks, so its centre is a mean and needn't be a level. Weight in a distant band can pull a mark far out, and the centre too.", "Densities of states are of both spins, and are converged to about 5%, except beside narrow peaks and in dips. Those at the Fermi level are averaged over about 0.1 eV, so beside a steep edge they take in its tail.", "The rest of the states lies in shells that aren't named, such as most elements' outer s, or in no orbital, as between the atoms. Most metals' empty p shells aren't projected on, so their neighbours' counts and shares take in part of that weight.", "The empty d shell of Sr is projected on for the shares, and not for the counts.", "The d shell of Sr is wide enough to take in part of the neighbours' states, so its weight at the Fermi level can be too high.", "These states are calculated without spin–orbit coupling, which would split Au 5d."], "caution": "The crystal's structure or ground state is in some doubt; see the notes after the results.", "structure": {"cell": {"a": 6.611, "c": 5.815}, "sites": [["Sr", "2c", "1/3", "2/3", 0.25], ["Au", "6h", 0.8078, 0.6156, 0.25], ["Ga", "2a", 0, 0, 0]], "relaxed_in": "r²SCAN", "starting_structure": "a calculated one from the Alexandria database"}, "values": {"filled_shells": {"Au 5d": {"electrons_per_atom": 9.7, "centre_eV": -4.77, "lower_mark_eV": -6.0, "upper_mark_eV": -3.6}, "Ga 4s": {"electrons_per_atom": 1.3, "centre_eV": -6.82, "lower_mark_eV": -9.7, "upper_mark_eV": -1.2}, "Ga 4p": {"electrons_per_atom": 2.5, "centre_eV": -3.89, "lower_mark_eV": -7.5, "upper_mark_eV": -0.7}}, "states_at_the_fermi_level_per_eV_per_atom": 0.31, "mean_states_per_eV_per_atom_in_ranges_from_the_fermi_level": {"−1.5 to 0 eV": 0.27, "−0.3 to 0 eV": 0.25, "0 to 0.3 eV": 0.36, "0 to 1.5 eV": 0.4}, "shares_at_the_fermi_level_percent": {"Ga 4p": 28, "Sr 4d": 21, "Au 5d": 13, "Ga 4s": 7, "the rest": 32}, "states_at_the_fermi_level_per_eV_per_atom_of_its_element": {"Sr 4d": 0.32, "Au 5d": 0.066, "Ga 4s": 0.1, "Ga 4p": 0.43}}, "ground_state": {"method": "r²SCAN", "program": "our DFT code", "energy_above_hull_meV_per_atom": 33, "magnetic_order": "none"}, "notes_on_the_results": {"notes": ["Within 1.5 eV of the Fermi level the density of states, per eV and atom and averaged over about 0.1 eV, is highest (0.47) at +0.70 eV. Within 1.5 eV of the Fermi level it is lowest (0.20) at −0.35 eV.", "The remaining notes are on the crystal's structure and ground state.", "Another structure of this formula, one from Alexandria in space group I4mm, lies 10 meV per atom below the crystal."]}, "run_times": {"this_property": ["Our DFT code, r²SCAN single point with density of states, 2 runs (10 atoms, 6×6×6 k-mesh, 12×12×12 k-mesh for the density of states): 20 to 37 s each on 16 vCPUs (Intel Xeon).", "Of these, the runs added for the analysis of the shells (methods run: r²SCAN) used 5.3 vCPU-minutes.", "Of these, the runs added for the analysis of the Fermi level (methods run: r²SCAN) used 9.9 vCPU-minutes.", "A calculation may also rest on runs that weren't added for it."]}}